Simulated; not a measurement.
{"formula": "Ga4TiO8", "space_group": "C2/m", "property": "point defect", "of": {"defect": "Si on Ga's site", "site": ["Ga", "4i", 0.4642, 0, 0.2877]}, "method": {"name": "HSE06 supercell at one k-point, with the atoms held where r²SCAN left them after a search in PBEsol, and corrected for its size", "program": "VASP 6.6.1, with our DFT code for the band gap and the permittivities, and pydefect 0.10.1 for the correction"}, "notes": ["Charges from +1 to −1 were calculated, in a supercell of 65 atoms whose images lie 9.5 Å apart. There, at one mean-value k-point, away from Γ, VASP relaxed eleven defect structures with PBEsol, and then, with r²SCAN, the best at each charge that the defect held. A relaxation stops, often at its first step in the second functional, once it is predicted to gain under 4 meV more in the first or 8 meV in the second, and that gain is counted. One that runs out of steps may have up to 50 meV left. The size correction (after Kumagai and Oba) uses a static permittivity of 10 to 79 by axis. Of two sites it is on the one that is lowest at a charge of +1, by 0.51 eV in PBEsol. Its other charges were started only there, and on another site its levels may differ.", "Only the nearest neighbours are listed, so longer bonds may be left out.", "In such a compound of Ti, HSE06's gap may be too wide as well as too narrow, and the levels' depths err with it.", "The remaining notes are on the crystal's structure and ground state.", "The gap in r²SCAN is typically 20 to 30% too narrow, by our tests."], "caution": "Some of these results are doubtful; see the notes after them.", "structure": {"cell": {"a": 12.234, "b": 3.023, "c": 9.495, "beta": 124.29}, "sites": [["Ga", "4i", 0.2402, 0, 0.6362], ["Ga", "4i", 0.4642, 0, 0.2877], ["Ti", "2a", 0, 0, 0], ["O", "4i", 0.1076, 0, 0.6891], ["O", "4i", 0.1657, 0, 0.2202], ["O", "4i", 0.3547, 0, 0.5406], ["O", "4i", 0.4428, 0, 0.0794]], "relaxed_in": "r²SCAN", "starting_structure": "a calculated one from the Materials Project"}, "values": {"host_band_gap_eV": 4.26, "stable_charges": [1, 0], "further_charges_may_be_stable": true, "transition_levels": [{"charges": "+1/0", "above_valence_band_eV": 3.62, "below_conduction_band_eV": 0.65}]}, "ground_state": {"method": "r²SCAN", "program": "our DFT code", "energy_above_hull_meV_per_atom": 5, "magnetic_order": "none"}, "notes_on_the_results": {"notes": ["VASP then ran HSE06 on two of the defect's structures and on the perfect cell, with the atoms held. Those are the states that were stable in r²SCAN or might become so, and the hybrid hasn't tested any other charge. The valence-band top is the perfect cell's highest level, moved by r²SCAN's step from its k-point to the true top, and the gap of 4.3 eV is HSE06's by our DFT code.", "As the Fermi level rises through the gap, the defect's charge goes from +1 to 0. (+1/0) lies 3.62 eV above the valence-band top and 0.65 eV below the conduction-band bottom. No negative state was found to be stable in the gap (but no starting structure put a second electron into the first one's distortion).", "Counting from the valence-band top, the study from r²SCAN's energies, in the same gap, has (+1/0) at 3.49 eV. That study's energy at a charge of 0 isn't plain r²SCAN's, whose self-interaction tends to spread a carrier. The trapped electron's energy is taken from its orbital, as calculated in the same structure without that carrier.", "At a charge of +1, it has 4 O at 1.63 to 1.67 Å, where Ga had 4 O at 1.82 to 1.87 Å. At a charge of 0, with one unpaired electron and 80% of the atoms' spin on one Ti, it has 4 O at 1.62 to 1.66 Å, where Ga had 4 O at 1.82 to 1.87 Å.", "With self-interaction taken out, the study in r²SCAN traps an electron 0.78 eV from the conduction-band bottom, at a charge of 0. Methods can differ by half an eV or more on such a carrier, even on one structure.", "At a charge of −1 the extra electrons spread widely from each of the search's usual starting structures that settled in PBEsol, whose conduction band lies too low. So four distorted starting structures were relaxed again at a k-point where that band lies 0.05 eV higher. None gave a settled structure with those electrons localised in the gap. A DX centre isn't ruled out."], "on_the_method": {"known_error": "Twenty donors' levels were 0.13 eV from measured ones on average, but the eight deeper than 0.1 eV were 0.3 off and the worst 1.2."}}, "run_times": {"this_property": ["Our DFT code, r²SCAN single point (13 atoms, 81 k-points): 9 s on 4 vCPUs (AMD EPYC).", "Our DFT code, HSE06 single point with band energies (13 atoms, 81 k-points, bands at 1 k-point): 51 s on 16 vCPUs (AMD EPYC).", "Our DFT code, r²SCAN single point with band energies (13 atoms, 135 k-points, bands at 4 k-points): 10 s on 4 vCPUs (AMD EPYC).", "Our DFT code, r²SCAN DFPT Γ-point phonons, permittivity and Born charges with their ground state (13 atoms, 81 k-points, further k-points of its own for the field's response): 31 s on 16 vCPUs (AMD EPYC).", "Our DFT code, r²SCAN DFPT Γ-point phonons with their ground state (13 atoms, 240 k-points): 30 s on 16 vCPUs (AMD EPYC).", "pydefect, finite-size charge corrections, 18 runs: 3 to 4 s each on 4 vCPUs (AMD EPYC), summing to 58 s.", "Its runs, timed or not, include those on the perfect crystal, and the semilocal search for the defect's structures."]}}